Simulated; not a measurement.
{"formula": "BaMgFeF7", "space_group": "P2_1/c", "property": "electric field gradients and quadrupole couplings", "method": {"name": "r²SCAN+U (U = 2.5 eV on Fe)", "program": "dft", "known_error": "In our tests on 74 crystals, none a known magnet or with a U, 83 quadrupole couplings lay typically 10% from the measured ones, but small ones can be far off, and in four salts with nearly degenerate d orbitals Fe's Mössbauer splittings were mostly 1.6 to 3 times too large."}, "notes": ["The gradients are for atoms at rest. Vzz is the tensor's principal value of largest size. A coupling is the size of eQVzz/h, for the isotope's tabulated quadrupole moment Q (Stone, IAEA, INDC(NDS)-0833, 2021). A site's number counts its element's sites in the structure's order.", "The gradients are those of the magnetic state, whose order, uneven filling of the orbitals or slight distortion can give a site a gradient or an asymmetry that the structure's symmetry forbids. Where it makes a site's atoms differ, the largest is given. An NQR line leaves out the hyperfine field of that order, which would split it.", "The remaining notes are on the crystal's structure and ground state.", "In our tests on five chlorides and bromides, the gap in r²SCAN with a U was up to 1.5 eV too narrow. We have tested no fluoride, whose gap may be several eV too narrow.", "r²SCAN+U can choose the wrong magnetic order, or give one to a crystal that really has none."], "caution": "Some of these results are doubtful; see the notes after them.", "values": {"sites": {"Ba": {"Vzz_1e21_V_per_m2": -5.08, "asymmetry": 0.92, "isotope": "137Ba", "quadrupole_coupling_size_MHz": 29.0, "highest_NQR_line_MHz": 16.4}, "Mg": {"Vzz_1e21_V_per_m2": -1.21, "asymmetry": 0.1, "Vzz_axis": "towards a neighbouring F", "isotope": "25Mg", "quadrupole_coupling_size_MHz": 5.85, "highest_NQR_line_MHz": 1.75}, "Fe": {"Vzz_1e21_V_per_m2": -2.27, "asymmetry": 0.03}, "F1": {"Vzz_1e21_V_per_m2": 5.51, "asymmetry": 0.37}, "F2": {"Vzz_1e21_V_per_m2": -2.61, "asymmetry": 0.74}, "F3": {"Vzz_1e21_V_per_m2": 7.23, "asymmetry": 0.55}, "F4": {"Vzz_1e21_V_per_m2": 6.39, "asymmetry": 0.1}, "F5": {"Vzz_1e21_V_per_m2": 6.69, "asymmetry": 0.68}, "F6": {"Vzz_1e21_V_per_m2": 6.75, "asymmetry": 0.38}, "F7": {"Vzz_1e21_V_per_m2": 4.6, "asymmetry": 0.58}}}, "structure": {"cell": {"a": 5.545, "b": 9.861, "c": 9.566, "beta": 92.94}, "sites": [["Ba", "4e", 0.2369, 0.1791, 0.0009], ["Mg", "4e", 0.1982, 0.6063, 0.8098], ["Fe", "4e", 0.3051, 0.6093, 0.187], ["F", "4e", 0.0288, 0.7151, 0.2488], ["F", "4e", 0.1134, 0.5405, 0.6275], ["F", "4e", 0.1254, 0.0491, 0.6299], ["F", "4e", 0.2462, 0.6898, 0.0002], ["F", "4e", 0.3831, 0.053, 0.3739], ["F", "4e", 0.3871, 0.5426, 0.3679], ["F", "4e", 0.4762, 0.7193, 0.7475]], "relaxed_in": "r²SCAN+U (U = 2.5 eV on Fe)", "starting_structure": "a calculated one from the Materials Project"}, "ground_state": {"method": "r²SCAN+U", "program": "dft", "energy_above_hull_meV_per_atom": 3, "magnetic_order": "antiferromagnetic", "kind_of_order_is_decided_in_this_method": false}, "notes_on_the_results": {"notes": ["Among the atoms of Mg, Vzz lies along 2 different directions.", "Where the asymmetry is near 1, Vzz's sign and axis say little.", "The remaining notes are on the crystal's structure and ground state.", "The magnetic order is undecided, since the lowest states are too close to rank with confidence.", "The gap depends on the order: in r²SCAN+U and on the same k-points, another state, with a net moment of 2.5 μB per formula unit, has a gap that is 0.07 eV narrower."]}, "run_times": {"this_property": ["r²SCAN+U single point with electric field gradients (40 atoms, 84 k-points, spin-polarised): 2.0 min on 16 vCPUs (AMD EPYC)."]}}